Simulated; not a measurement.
{"formula": "La2Pd6BSb", "space_group": "R-3m", "property": "Bader charges", "method": {"name": "r²SCAN, with Bader's analysis of the density", "program": "our DFT code", "known_error": "In our tests on over 100 crystals, our DFT code's and VASP's mean charges of an element differed by 0.01 e in the median, and by about 0.3 e at most, in perchlorates, where our DFT code's match a calculation with all the electrons."}, "notes": ["A Bader charge is not an oxidation state: in a salt it's usually smaller, and in an alloy it also counts how the atoms share the space.", "Our own script averages the atoms' charges, and gives any maximum of the density on a bond between two like atoms of a non-metal or metalloid to those atoms.", "Electrons between the atoms, as in an electride, count as an atom's unless the density has a maximum there.", "The values leave out spin–orbit coupling."], "structure": {"cell": {"a": 5.796, "c": 20.06}, "sites": [["La", "6c", 0, 0, 0.2303], ["Pd", "18h", 0.1646, 0.8354, 0.6071], ["B", "3a", 0, 0, 0], ["Sb", "3b", 0, 0, 0.5]], "relaxed_in": "r²SCAN", "starting_structure": "a calculated one from the Alexandria database"}, "values": {"mean_charges_e": {"La": 1.62, "Pd": -0.53, "B": 0.21, "Sb": -0.31}, "mean_basin_volumes_Å3": {"La": 22.1, "Pd": 19.9, "B": 6.1, "Sb": 24.7}}, "ground_state": {"method": "r²SCAN", "program": "our DFT code", "energy_above_hull_meV_per_atom": 27, "magnetic_order": "none"}, "run_times": {"this_property": ["Our DFT code, r²SCAN single point with Bader charges (10 atoms, 675 k-points): 53 s on 4 vCPUs (AMD EPYC)."]}}